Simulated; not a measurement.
{"formula": "Rh2Pd2Pt3", "space_group": "C2/m", "property": "magnetic moments under pressure", "method": {"name": "r²SCAN, from cells of slightly less and more volume with the shape and atoms relaxed, at 0 K", "program": "dft", "known_error": "In our tests of r²SCAN on three strongly magnetic metals, the net moment's fall with pressure was within 12% of the measured one in two of them, but three times too small in YFe₂, and in 29 crystals whose d ln m/d ln V was 1 or more, another meta-GGA found no magnetic order in half, and typically differed by a factor of two in the rest."}, "notes": ["The values leave out spin–orbit coupling.", "The remaining notes are on the crystal's structure and ground state.", "The magnetic orders were compared without spin–orbit coupling, which is strong on Rh, and can change which is lowest.", "r²SCAN can give a metal moments that are too large, or that the real one lacks, and can choose the wrong order."], "values": {"log_moment_slope_with_log_volume": 5.8, "hydrostatic_bulk_modulus_GPa": 223}, "structure": {"cell": {"a": 8.756, "b": 3.874, "c": 6.175, "beta": 98.06}, "sites": [["Rh", "4i", 0.1435, 0, 0.4331], ["Pd", "4i", 0.2877, 0, 0.8549], ["Pt", "2a", 0, 0, 0], ["Pt", "4i", 0.4282, 0, 0.2904]], "relaxed_in": "r²SCAN", "starting_structure": "a calculated one from the Alexandria database"}, "ground_state": {"method": "r²SCAN", "program": "dft", "energy_above_hull_meV_per_atom": 25, "magnetic_order": "ferromagnetic"}, "notes_on_the_results": {"notes": ["With 2% less and more volume (steps of 0.02 in ln V), and the shape and atoms relaxed, in the same magnetic order, the pressure changes by +4.72 and −4.18 GPa, which is a bulk modulus of 223 GPa. Each 1% of volume changes a by 0.36%, b by 0.30% and c by 0.34%, and the angles too.", "The integral of the spin density's size, which is 0.58 μB per atom, changes by −11.79% when squeezed and by +11.40% when stretched, so d ln m/d ln V is 5.80. The net moment changes by −0.435 and +0.419 μB per formula unit."]}, "run_times": {"this_property": ["r²SCAN relaxation in a fixed cell, 9 runs (7 atoms, 864 k-points, spin-polarised): from 18 s (1 step) to 38 s (3 steps) on 16 vCPUs, summing to 4.1 min."]}}